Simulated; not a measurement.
{"material": "TiRh₃ on c-BN(001)", "family": "contacts to nitride semiconductors", "design": {"semiconductor": "c-BN", "face": "(001)", "contact": "TiRh3"}, "name": "TiRh₃ on c-BN(001)", "semiconductor": "c-BN", "semiconductor_face": "(001)", "contact": "TiRh3", "contact_structure": "relaxed from COD 1537861", "contact_space_group": "Pm-3m", "spin": "none, so any magnetic order is left out", "terminating_element": null, "segregated_element": null, "method": "Periodic cells of alternating semiconductor and contact, each with two interfaces and its own orientation of the contact, which takes the strain. The learned potential PET-MAD chose each cell's endings and arrangement. Our DFT code then relaxed all but the semiconductor's middle in r²SCAN (PAW, 480 eV). A barrier joins r²SCAN's Fermi level to the bulk's HSE06 band edges through the electrostatic potential in that middle, with spin–orbit coupling in the valence edge. It and the interface energy are means of the cell's two interfaces. The interface energy is against the bulk semiconductor and the strained contact, whose strain energy is the learned potential's, at the chemical potentials given, and against the pure element for any added atoms. A relaxation has settled once its forces are under 0.12 eV/Å and the next step promises under 0.03 eV, or once they are under 0.35 eV/Å and two steps have gained under 0.03 eV.", "check_against_measurements": {"summary": "This method failed its comparison with measurements on such contacts. Against published electron barriers of 13 contacts on GaN and AlN, it was 1.16 eV off (root mean square), though studies of n-type and p-type layers differ by more than that among themselves. Within one study, the difference between two contacts was 1.00 eV off, which is worse than the 0.42 eV of predicting none. AlGaN₂, BN, most compounds and interface energies are unchecked. That comparison came before the search was made to favour stoichiometric faces, and a rerun of most of its cases was still worse than predicting none. The calculated gaps of GaN and AlN are 3.15 and 5.61 eV, against a measured 3.43 (Liu et al., MRS Proceedings) and 6.02 (Physical Review B 82, 075208, 2010). So these values are this method's, and aren't known to be a real contact's.", "properties": {}}, "notes": ["every interface is clean and at 0 K; the search lets the outer 3 to 4 Å of each crystal mix, which for a reactive metal can take up most or all of the contact, as that may be only 11 Å thick", "the search is short and can miss the lowest arrangement, and the barriers have no image lowering or band bending", "the k-mesh is shifted to leave out the zone's centre, so states at a band's very edge aren't sampled; a negative barrier means that the Fermi level lies in the band, and its size is rough", "VASP supplied the band edges' small steps from the k-mesh to the true extrema, and the spin–orbit shift"], "caution": "Some of these results are doubtful; see the notes after them.", "electron_barrier_eV": 3.8, "hole_barrier_eV": 1.98, "hse06_band_gap_eV": 5.78, "interface_energy_J_per_m2": 2.9, "values_are": "means over the cells", "cells_without_a_result": 0, "barrier_standard_error_eV": 0.29, "barrier_standard_error_is": "from these cells' scatter", "chemical_potentials_against_the_elements_eV": {"B": -1.32, "N": -1.32, "Ti": -1.35, "Rh": -0.45}, "cells": [{"contact_face": "(100)", "contact_strains_percent": [-5.4, -5.4], "area_angstrom2": 26.1, "formula": "B40N44Rh19Ti9", "electron_barrier_eV": 4.09, "hole_barrier_eV": 1.69, "interface_energy_J_per_m2": 2.45, "rough_electron_barriers_at_the_semiconductors_upper_and_lower_faces_from_the_field_in_its_middle_eV": [4.6, 3.58], "k_mesh": [6, 6, 1], "largest_force_eV_per_angstrom": 0.181, "relaxation_settled": true, "thickest_mixed_layer_angstrom": 0.0, "contact_atoms": 28, "contact_atoms_over_3.6_angstrom_from_the_semiconductors": 20, "structure_from_the_learned_potential": {"lattice_angstrom": [[5.11, 0.0, 0.0], [0.0, 5.11, 0.0], [1.391, 1.333, 33.365]], "species": ["Rh", "Rh", "Rh", "Rh", "Ti", "Rh", "Ti", "Ti", "N", "N", "N", "N", "B", "B", "B", "B", "N", "N", "N", "N", "B", "B", "B", "B", "N", "N", "N", "N", "B", "B", "B", "B", "N", "N", "N", "N", "B", "B", "B", "B", "N", "N", "N", "N", "B", "B", "B", "B", "N", "N", "N", "N", "B", "B", "B", "B", "N", "N", "N", "N", "B", "B", "B", "B", "N", "N", "N", "N", "B", "B", "B", "B", "N", "N", "N", "N", "B", "B", "B", "B", "N", "N", "N", "N", "B", "B", "B", "B", "N", "N", "N", "N", "Ti", "Ti", "Rh", "Rh", "Rh", "Rh", "Rh", "Rh", "Ti", "Ti", "Rh", "Rh", "Rh", "Rh", "Rh", "Rh", "Ti", "Ti", "Rh", "Rh"], "cartesian_positions_angstrom": [[1.441, 3.508, -13.54], [3.452, 1.487, -13.51], [0.881, 0.912, -13.433], [3.993, 4.081, -13.426], [2.527, 2.567, -11.474], [5.088, 2.552, -11.464], [3.868, 0.023, -11.107], [1.247, 5.104, -11.106], [2.562, 3.86, -9.945], [2.539, 1.266, -9.945], [5.107, 3.873, -9.91], [5.104, 1.249, -9.908], [1.286, 3.842, -9.022], [1.278, 1.275, -9.018], [3.822, 3.842, -9.021], [3.818, 1.274, -9.019], [1.279, 2.559, -8.121], [3.823, 2.559, -8.122], [1.275, 5.111, -8.093], [3.826, 5.112, -8.093], [-0.004, 2.557, -7.211], [2.552, 2.558, -7.204], [-0.004, 5.109, -7.197], [2.552, 5.11, -7.192], [5.107, 1.281, -6.309], [-0.004, 3.829, -6.308], [2.552, 1.281, -6.307], [2.553, 3.832, -6.306], [1.276, 3.83, -5.404], [1.276, 1.28, -5.404], [3.83, 3.83, -5.402], [3.829, 1.279, -5.402], [1.278, 5.11, -4.513], [1.274, 2.554, -4.508], [3.829, 2.553, -4.509], [3.833, -0.0, -4.51], [2.554, 2.555, -3.605], [2.556, 0.001, -3.607], [5.106, 2.556, -3.606], [5.111, -0.0, -3.608], [2.555, 3.832, -2.71], [2.555, 1.278, -2.71], [5.11, 3.832, -2.71], [5.11, 1.278, -2.71], [3.832, 1.278, -1.807], [3.832, 3.832, -1.807], [1.278, 1.278, -1.807], [1.278, 3.832, -1.807], [3.832, 2.555, -0.903], [3.832, 5.11, -0.903], [1.278, 2.555, -0.903], [1.278, 5.11, -0.903], [0.0, 0.0, 0.0], [0.0, 2.555, 0.0], [2.555, 0.0, 0.0], [2.555, 2.555, 0.0], [0.0, 1.278, 0.903], [0.0, 3.832, 0.903], [2.555, 1.278, 0.903], [2.555, 3.832, 0.903], [1.278, 3.832, 1.807], [1.278, 1.278, 1.807], [3.832, 3.832, 1.807], [3.832, 1.278, 1.807], [1.278, 5.11, 2.71], [1.278, 2.555, 2.71], [3.832, 5.11, 2.71], [3.832, 2.555, 2.71], [2.556, 2.557, 3.616], [2.556, 0.002, 3.616], [0.001, 2.555, 3.615], [0.001, 0.003, 3.615], [5.11, 1.279, 4.511], [2.553, 3.834, 4.512], [0.005, 3.834, 4.508], [2.552, 1.279, 4.511], [3.837, 3.839, 5.412], [1.278, 1.282, 5.417], [1.278, 3.837, 5.425], [3.832, 1.282, 5.418], [1.278, 0.013, 6.308], [3.833, 2.567, 6.3], [1.28, 2.552, 6.309], [3.833, 5.109, 6.303], [-0.0, 2.556, 7.239], [2.56, 2.557, 7.24], [-0.0, 0.001, 7.239], [2.559, 0.0, 7.24], [5.103, 3.834, 8.099], [2.548, 1.278, 8.098], [2.565, 3.833, 8.1], [0.011, 1.278, 8.099], [3.835, 3.83, 9.602], [1.28, 1.275, 9.602], [1.28, 3.833, 9.713], [3.835, 1.278, 9.712], [2.557, 2.551, 11.708], [0.001, 2.552, 11.71], [0.002, 5.107, 11.709], [2.558, 5.106, 11.709], [1.277, 1.276, 13.706], [3.836, 3.831, 13.714], [3.833, 1.276, 13.741], [1.282, 3.832, 13.738], [2.553, 2.55, 15.745], [0.006, 5.111, 15.743], [2.558, 5.107, 15.75], [0.001, 2.552, 15.744], [1.285, 1.276, 17.681], [3.828, 3.829, 17.649], [3.841, 1.277, 17.841], [1.269, 3.831, 17.824]]}, "structure_relaxed_in_r2scan": {"lattice_angstrom": [[5.11, 0.0, 0.0], [0.0, 5.11, 0.0], [1.322, 1.297, 33.398]], "species": ["Rh", "Rh", "Rh", "Rh", "Ti", "Rh", "Ti", "Ti", "N", "N", "N", "N", "B", "B", "B", "B", "N", "N", "N", "N", "B", "B", "B", "B", "N", "N", "N", "N", "B", "B", "B", "B", "N", "N", "N", "N", "B", "B", "B", "B", "N", "N", "N", "N", "B", "B", "B", "B", "N", "N", "N", "N", "B", "B", "B", "B", "N", "N", "N", "N", "B", "B", "B", "B", "N", "N", "N", "N", "B", "B", "B", "B", "N", "N", "N", "N", "B", "B", "B", "B", "N", "N", "N", "N", "B", "B", "B", "B", "N", "N", "N", "N", "Ti", "Ti", "Rh", "Rh", "Rh", "Rh", "Rh", "Rh", "Ti", "Ti", "Rh", "Rh", "Rh", "Rh", "Rh", "Rh", "Ti", "Ti", "Rh", "Rh"], "cartesian_positions_angstrom": [[1.498, 3.526, -13.563], [3.53, 1.539, -13.549], [0.98, 0.926, -13.42], [4.043, 4.138, -13.434], [2.547, 2.558, -11.492], [5.098, 2.56, -11.498], [3.882, 0.022, -11.117], [1.252, 5.099, -11.115], [2.571, 3.85, -9.959], [2.55, 1.265, -9.958], [5.116, 3.867, -9.932], [5.115, 1.252, -9.93], [1.29, 3.831, -9.036], [1.286, 1.279, -9.036], [3.836, 3.836, -9.04], [3.83, 1.283, -9.035], [1.285, 2.558, -8.137], [3.831, 2.56, -8.14], [1.281, 5.11, -8.116], [3.839, 5.112, -8.118], [0.002, 2.555, -7.232], [2.559, 2.557, -7.23], [0.004, 5.112, -7.219], [2.56, 5.112, -7.221], [5.116, 1.281, -6.325], [0.006, 3.831, -6.327], [2.556, 1.283, -6.326], [2.556, 3.831, -6.326], [1.282, 3.831, -5.417], [1.281, 1.281, -5.417], [3.835, 3.832, -5.422], [3.836, 1.278, -5.422], [1.279, 5.111, -4.518], [1.279, 2.556, -4.514], [3.836, 2.555, -4.522], [3.834, 0.0, -4.521], [2.56, 2.555, -3.61], [2.558, -0.001, -3.61], [5.11, 2.554, -3.608], [5.11, 0.0, -3.61], [2.555, 3.832, -2.71], [2.555, 1.278, -2.71], [5.11, 3.832, -2.71], [5.11, 1.278, -2.71], [3.832, 1.278, -1.807], [3.832, 3.832, -1.807], [1.278, 1.278, -1.807], [1.278, 3.832, -1.807], [3.832, 2.555, -0.903], [3.832, 5.11, -0.903], [1.278, 2.555, -0.903], [1.278, 5.11, -0.903], [0.0, 0.0, 0.0], [0.0, 2.555, 0.0], [2.555, 0.0, 0.0], [2.555, 2.555, 0.0], [0.0, 1.278, 0.903], [0.0, 3.832, 0.903], [2.555, 1.278, 0.903], [2.555, 3.832, 0.903], [1.278, 3.832, 1.807], [1.278, 1.278, 1.807], [3.832, 3.832, 1.807], [3.832, 1.278, 1.807], [1.278, 5.11, 2.71], [1.278, 2.555, 2.71], [3.832, 5.11, 2.71], [3.832, 2.555, 2.71], [2.555, 2.554, 3.621], [2.555, 0.0, 3.621], [-0.0, 2.555, 3.621], [0.0, -0.001, 3.621], [5.108, 1.277, 4.515], [2.553, 3.832, 4.517], [0.002, 3.832, 4.519], [2.556, 1.278, 4.517], [3.832, 3.833, 5.421], [1.276, 1.277, 5.418], [1.278, 3.832, 5.426], [3.833, 1.277, 5.422], [1.277, 0.006, 6.319], [3.832, 2.557, 6.318], [1.278, 2.549, 6.32], [3.832, 5.108, 6.319], [-0.0, 2.554, 7.24], [2.556, 2.553, 7.241], [-0.0, -0.004, 7.241], [2.555, -0.005, 7.24], [5.088, 3.83, 8.106], [2.533, 1.274, 8.105], [2.576, 3.829, 8.105], [0.022, 1.276, 8.104], [3.832, 3.83, 9.599], [1.277, 1.276, 9.598], [1.278, 3.83, 9.699], [3.832, 1.275, 9.7], [2.553, 2.55, 11.734], [-0.004, 2.554, 11.737], [0.003, 5.11, 11.734], [2.559, 5.107, 11.736], [1.276, 1.276, 13.734], [3.834, 3.83, 13.736], [3.832, 1.275, 13.76], [1.279, 3.831, 13.746], [2.558, 2.559, 15.763], [-0.003, 5.103, 15.763], [2.551, 5.116, 15.763], [0.005, 2.545, 15.76], [1.282, 1.277, 17.692], [3.83, 3.828, 17.675], [3.836, 1.278, 17.866], [1.272, 3.831, 17.844]]}}, {"contact_face": "(100)", "contact_strains_percent": [5.7, 5.7], "area_angstrom2": 32.6, "formula": "B47N48Rh25Ti10", "electron_barrier_eV": 3.51, "hole_barrier_eV": 2.27, "interface_energy_J_per_m2": 3.36, "rough_electron_barriers_at_the_semiconductors_upper_and_lower_faces_from_the_field_in_its_middle_eV": [3.63, 3.39], "k_mesh": [6, 6, 1], "largest_force_eV_per_angstrom": 0.315, "relaxation_settled": true, "thickest_mixed_layer_angstrom": 0.0, "contact_atoms": 35, "contact_atoms_over_3.6_angstrom_from_the_semiconductors": 21, "structure_from_the_learned_potential": {"lattice_angstrom": [[2.555, 5.11, 0.0], [-5.11, 2.555, 0.0], [2.707, 0.47, 33.161]], "species": ["Rh", "Rh", "Rh", "Rh", "Ti", "Rh", "Ti", "Rh", "B", "N", "N", "N", "N", "B", "B", "B", "B", "B", "N", "N", "N", "N", "N", "B", "B", "B", "B", "B", "N", "N", "N", "N", "N", "B", "B", "B", "B", "B", "N", "N", "N", "N", "N", "B", "B", "B", "B", "B", "N", "N", "N", "N", "N", "B", "B", "B", "B", "B", "N", "N", "N", "N", "N", "B", "B", "B", "B", "B", "N", "N", "N", "N", "N", "B", "B", "B", "B", "B", "N", "N", "N", "N", "N", "B", "B", "B", "B", "B", "N", "N", "N", "N", "N", "B", "B", "B", "B", "B", "N", "N", "N", "N", "B", "Rh", "Ti", "Ti", "Rh", "Rh", "Rh", "Rh", "Ti", "Ti", "Rh", "Rh", "Rh", "Rh", "Rh", "Rh", "Ti", "Ti", "Rh", "Rh", "Rh", "Rh", "Rh", "Rh", "Ti", "Ti", "Rh", "Rh"], "cartesian_positions_angstrom": [[-0.038, 2.834, -11.624], [1.283, 5.507, -11.452], [-2.575, 4.101, -11.273], [-1.208, 6.682, -11.093], [-0.619, 4.457, -9.8], [1.698, 3.693, -9.652], [-4.423, 3.826, -9.51], [-1.623, 2.037, -9.169], [-1.409, 6.442, -8.891], [1.292, 5.215, -8.139], [-1.271, 5.164, -8.066], [-3.796, 5.054, -8.068], [-3.849, 2.525, -8.05], [0.02, 5.124, -7.24], [-2.55, 5.074, -7.214], [-0.04, 0.013, -7.194], [0.113, 2.551, -7.197], [-2.65, 2.538, -7.161], [-0.014, 3.829, -6.342], [-2.533, 3.816, -6.31], [-0.008, 1.284, -6.304], [-2.57, 6.381, -6.299], [-2.544, 1.267, -6.293], [-1.273, 3.828, -5.408], [1.28, 3.828, -5.405], [-1.289, 6.382, -5.399], [-1.275, 1.284, -5.395], [-3.83, 3.831, -5.396], [1.276, 2.55, -4.513], [-1.278, 5.106, -4.517], [1.275, 5.11, -4.513], [-3.834, 2.55, -4.517], [-1.272, 2.556, -4.505], [0.001, 5.11, -3.613], [-2.557, 2.556, -3.608], [-2.553, 5.112, -3.613], [0.001, -0.001, -3.61], [0.003, 2.555, -3.604], [0.0, 6.387, -2.71], [-2.555, 3.832, -2.71], [-2.555, 6.387, -2.71], [0.0, 1.278, -2.71], [0.0, 3.832, -2.71], [1.278, 3.832, -1.807], [-1.278, 1.278, -1.807], [-1.278, 3.832, -1.807], [-1.278, 6.387, -1.807], [-3.832, 3.832, -1.807], [1.278, 5.11, -0.903], [-1.278, 2.555, -0.903], [-1.278, 5.11, -0.903], [-3.832, 2.555, -0.903], [-3.832, 5.11, -0.903], [-2.555, 5.11, 0.0], [0.0, 0.0, 0.0], [0.0, 2.555, 0.0], [0.0, 5.11, 0.0], [-2.555, 2.555, 0.0], [-2.555, 6.387, 0.903], [0.0, 1.278, 0.903], [0.0, 3.832, 0.903], [0.0, 6.387, 0.903], [-2.555, 3.832, 0.903], [-1.278, 3.832, 1.807], [-1.278, 6.387, 1.807], [-3.832, 3.832, 1.807], [1.278, 3.832, 1.807], [-1.278, 1.278, 1.807], [-1.278, 5.11, 2.71], [-3.832, 2.555, 2.71], [-3.832, 5.11, 2.71], [1.278, 5.11, 2.71], [-1.278, 2.555, 2.71], [-0.005, 2.549, 3.606], [-0.001, 5.109, 3.603], [-2.55, 2.556, 3.606], [-2.551, 5.109, 3.607], [0.001, 0.002, 3.615], [-2.551, 1.274, 4.501], [-2.553, 6.383, 4.51], [-0.001, 3.826, 4.503], [-2.547, 3.835, 4.505], [-0.0, 1.283, 4.509], [-1.263, 6.377, 5.392], [-3.828, 3.851, 5.386], [1.267, 3.825, 5.403], [-1.271, 3.825, 5.41], [-1.277, 1.279, 5.419], [-3.812, 2.555, 6.26], [-1.265, 5.099, 6.301], [1.276, 2.564, 6.307], [1.27, 5.116, 6.316], [-1.274, 2.539, 6.359], [-2.512, 7.653, 7.149], [-2.572, 2.628, 7.178], [-2.552, 5.154, 7.188], [-0.019, 5.021, 7.234], [0.012, 2.539, 7.3], [-2.422, 6.4, 8.017], [-2.623, 3.869, 8.048], [0.037, 1.203, 8.106], [0.044, 3.829, 8.163], [-3.828, 3.643, 8.894], [-0.593, 6.516, 9.059], [1.581, 4.836, 9.32], [-1.368, 4.02, 9.577], [-3.74, 3.388, 10.946], [-1.177, 2.049, 11.015], [-2.453, 5.92, 11.201], [0.164, 4.662, 11.4], [2.156, 5.374, 12.95], [-1.896, 3.826, 12.901], [0.74, 2.559, 12.881], [-0.512, 6.695, 12.876], [-3.704, 3.348, 14.801], [0.118, 4.622, 14.563], [-1.156, 2.067, 14.807], [-2.428, 5.891, 14.559], [2.012, 5.085, 16.455], [-1.761, 4.155, 16.469], [0.855, 2.799, 16.473], [-0.613, 6.444, 16.457], [-3.703, 3.335, 18.196], [0.131, 4.646, 18.283], [-1.166, 2.062, 18.054], [-2.411, 5.908, 18.426], [2.041, 5.438, 20.01], [-1.76, 3.801, 19.971], [0.588, 2.675, 19.997], [-0.335, 6.578, 20.087]]}, "structure_relaxed_in_r2scan": {"lattice_angstrom": [[2.555, 5.11, 0.0], [-5.11, 2.555, 0.0], [2.758, 0.52, 33.058]], "species": ["Rh", "Rh", "Rh", "Rh", "Ti", "Rh", "Ti", "Rh", "B", "N", "N", "N", "N", "B", "B", "B", "B", "B", "N", "N", "N", "N", "N", "B", "B", "B", "B", "B", "N", "N", "N", "N", "N", "B", "B", "B", "B", "B", "N", "N", "N", "N", "N", "B", "B", "B", "B", "B", "N", "N", "N", "N", "N", "B", "B", "B", "B", "B", "N", "N", "N", "N", "N", "B", "B", "B", "B", "B", "N", "N", "N", "N", "N", "B", "B", "B", "B", "B", "N", "N", "N", "N", "N", "B", "B", "B", "B", "B", "N", "N", "N", "N", "N", "B", "B", "B", "B", "B", "N", "N", "N", "N", "B", "Rh", "Ti", "Ti", "Rh", "Rh", "Rh", "Rh", "Ti", "Ti", "Rh", "Rh", "Rh", "Rh", "Rh", "Rh", "Ti", "Ti", "Rh", "Rh", "Rh", "Rh", "Rh", "Rh", "Ti", "Ti", "Rh", "Rh"], "cartesian_positions_angstrom": [[-0.06, 2.807, -11.649], [1.266, 5.515, -11.412], [-2.617, 4.084, -11.284], [-1.225, 6.686, -11.102], [-0.696, 4.45, -9.847], [1.671, 3.701, -9.665], [-4.416, 3.84, -9.504], [-1.642, 2.026, -9.202], [-1.402, 6.446, -8.891], [1.293, 5.23, -8.157], [-1.25, 5.161, -8.088], [-3.794, 5.047, -8.06], [-3.831, 2.525, -8.052], [0.03, 5.13, -7.249], [-2.53, 5.082, -7.237], [-0.042, 0.023, -7.205], [0.088, 2.553, -7.231], [-2.627, 2.537, -7.163], [-0.003, 3.827, -6.354], [-2.526, 3.815, -6.327], [-0.004, 1.291, -6.31], [-2.564, 6.385, -6.313], [-2.542, 1.28, -6.294], [-1.266, 3.828, -5.424], [1.283, 3.832, -5.423], [-1.29, 6.387, -5.404], [-1.274, 1.288, -5.399], [-3.824, 3.831, -5.409], [1.282, 2.556, -4.517], [-1.279, 5.106, -4.521], [1.275, 5.109, -4.516], [-3.831, 2.556, -4.512], [-1.275, 2.562, -4.51], [-0.002, 5.111, -3.612], [-2.552, 2.556, -3.606], [-2.55, 5.11, -3.607], [-0.0, -0.002, -3.608], [-0.002, 2.554, -3.61], [0.0, 6.387, -2.71], [-2.555, 3.832, -2.71], [-2.555, 6.387, -2.71], [0.0, 1.278, -2.71], [0.0, 3.832, -2.71], [1.278, 3.832, -1.807], [-1.278, 1.278, -1.807], [-1.278, 3.832, -1.807], [-1.278, 6.387, -1.807], [-3.832, 3.832, -1.807], [1.278, 5.11, -0.903], [-1.278, 2.555, -0.903], [-1.278, 5.11, -0.903], [-3.832, 2.555, -0.903], [-3.832, 5.11, -0.903], [-2.555, 5.11, 0.0], [0.0, 0.0, 0.0], [0.0, 2.555, 0.0], [0.0, 5.11, 0.0], [-2.555, 2.555, 0.0], [-2.555, 6.387, 0.903], [0.0, 1.278, 0.903], [0.0, 3.832, 0.903], [0.0, 6.387, 0.903], [-2.555, 3.832, 0.903], [-1.278, 3.832, 1.807], [-1.278, 6.387, 1.807], [-3.832, 3.832, 1.807], [1.278, 3.832, 1.807], [-1.278, 1.278, 1.807], [-1.278, 5.11, 2.71], [-3.832, 2.555, 2.71], [-3.832, 5.11, 2.71], [1.278, 5.11, 2.71], [-1.278, 2.555, 2.71], [-0.003, 2.554, 3.61], [0.0, 5.107, 3.614], [-2.553, 2.552, 3.612], [-2.553, 5.109, 3.612], [-0.001, 0.0, 3.615], [-2.55, 1.273, 4.516], [-2.547, 6.384, 4.521], [-0.004, 3.824, 4.521], [-2.543, 3.832, 4.515], [-0.004, 1.282, 4.518], [-1.262, 6.372, 5.412], [-3.827, 3.841, 5.399], [1.269, 3.826, 5.424], [-1.272, 3.829, 5.426], [-1.28, 1.272, 5.436], [-3.814, 2.552, 6.277], [-1.263, 5.092, 6.326], [1.273, 2.556, 6.322], [1.266, 5.115, 6.335], [-1.29, 2.539, 6.364], [-2.516, 7.647, 7.165], [-2.579, 2.613, 7.193], [-2.549, 5.138, 7.209], [-0.024, 5.032, 7.261], [0.0, 2.543, 7.307], [-2.426, 6.386, 8.04], [-2.633, 3.843, 8.081], [0.021, 1.21, 8.137], [0.038, 3.828, 8.174], [-3.852, 3.66, 8.92], [-0.614, 6.518, 9.115], [1.562, 4.818, 9.302], [-1.38, 4.024, 9.622], [-3.763, 3.429, 10.971], [-1.131, 2.033, 11.011], [-2.466, 5.936, 11.218], [0.197, 4.685, 11.37], [2.155, 5.416, 13.0], [-1.86, 3.838, 12.89], [0.743, 2.599, 12.858], [-0.489, 6.716, 12.812], [-3.679, 3.366, 14.757], [0.122, 4.646, 14.541], [-1.138, 2.101, 14.831], [-2.414, 5.908, 14.521], [2.036, 5.119, 16.423], [-1.755, 4.169, 16.442], [0.918, 2.84, 16.445], [-0.621, 6.452, 16.403], [-3.688, 3.347, 18.119], [0.138, 4.679, 18.223], [-1.144, 2.088, 17.984], [-2.384, 5.933, 18.388], [2.074, 5.466, 19.934], [-1.756, 3.813, 19.889], [0.599, 2.694, 19.903], [-0.308, 6.623, 20.025]]}}], "notes_on_the_results": {"known_limit": "This design's search didn't favour stoichiometric faces.", "notes": ["in cell 1 the two interfaces together hold much more N than the semiconductor's formula gives, as the search could add and remove atoms; a real contact with less N to draw on could have another barrier", "the chemical potentials given are in the middle of the range that the two crystals allow; the search could add or remove atoms at those, as if from a reservoir, and the interface energy includes what that gained; had the two crystals been their only source, with pure elements left over, the same cells would give about 4.7 J/m², or less if those elements reacted in turn"]}, "run_times": ["structure search with the learned potential PET-MAD, 3 runs (112 to 158 atoms): 961 to 1,319 s each on 16 vCPUs (AMD EPYC).", "r²SCAN relaxation in our DFT code, 2 runs (112 to 130 atoms): 86 to 177 s each on 16 vCPUs (AMD EPYC).", "r²SCAN single point in our DFT code (112 atoms): 402 s on 16 vCPUs (AMD EPYC).", "r²SCAN single point in our DFT code (130 atoms): 105 s on 16 vCPUs (AMD EPYC)."]}